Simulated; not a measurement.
{"formula": "Sr2RhPt3Sn4", "space_group": "P-4m2", "property": "relaxed structure and formation energy", "method": {"name": "r²SCAN", "program": "our DFT code", "known_error": "On alloys and other crystals with few anions or none in our tests, it missed measured formation enthalpies by 0.05 eV per atom and volumes by 1.5% on average. Its competing phases and elements may have used any of our builds. Put on one zero, their energies agreed within 0.13 meV per atom in nine of ten, but about one magnetic run in fifty ended in another state."}, "notes": ["A learned potential took the relaxation's first steps, and DFT finished it. No distortion of lower symmetry was looked for, except any that an order of spins or orbitals brings, so the crystal may be unstable against one.", "The values with spin–orbit coupling rest on a further run, with no atom moved. All the others leave it out. In our tests on six compounds, our DFT code and VASP differed by 0.01 eV per atom on average in the coupling's effect on the formation energy.", "The hull is built from a list of measured and predicted phases of these elements, in the same method. Most of those were relaxed by a learned potential and then loosely by DFT, which in a few left the potential's cell as it was.", "In our tests the cohesive energies of 22 transition metals missed by 0.4 eV per atom on average, and a compound carries its elements' errors in proportion.", "The states at the Fermi level are averaged over about 0.1 eV.", "A label such as Pt1 counts that element's sites, in the structure's order.", "The formation energy is relative to fcc Sr (ferromagnetic in r²SCAN, unlike the real metal; the moments lower that metal by about 8 meV per Sr atom), fcc Rh, fcc Pt and grey Sn.", "Our list of phases has no other structure of this formula, so none was compared.", "r²SCAN puts grey tin, the reference for Sn, about 0.1 eV per atom too far below white tin, the metal (against the real difference in Mehl et al., arXiv:2010.07168). So a metal's formation energy can be about 0.1 eV too high for each Sn atom, as our fit to measured intermetallics also finds, with a wide scatter. That changes its energy above the hull only where elemental Sn is a competing phase."], "values": {"formation_energy_eV_per_atom": -0.815, "energy_above_hull_meV_per_atom": 14, "cohesive_energy_eV_per_atom": 4.73, "band_gap_eV": 0.0, "states_at_fermi_level_per_eV_per_atom": 0.55, "unenhanced_sommerfeld_coefficient_mJ_per_K2_per_mol_of_atoms": 1.29, "density_g_per_cm3": 9.73, "volume_Å3_per_atom": 22.83, "magnetic_order": "none", "formation_energy_with_spin_orbit_eV_per_atom": -0.795, "band_gap_with_spin_orbit_eV": 0.0, "states_at_fermi_level_with_spin_orbit_per_eV_per_atom": 0.56, "dimensions_of_bonding": 3, "is_polar": false, "nearest_neighbours_Å": {"Pt–Sn": 2.66, "Rh–Sn": 2.66, "Sr–Sn": 3.5}, "neighbours": {"Sr": "8 Sn (4 at 3.50 and 4 at 3.59 Å), 6 Pt (4 at 3.50 and 2 at 3.52 Å) and 2 Rh at 3.52 Å [1 more Sn at 4.03 Å]", "Rh": "4 Sn at 2.66 Å, 4 Pt at 3.24 Å and 4 Sr at 3.52 Å", "Pt1": "4 Sn at 2.66 Å, 4 Rh at 3.24 Å and 4 Sr at 3.52 Å", "Pt2": "5 Sn (1 at 2.66 and 4 at 2.70 Å) and 4 Sr at 3.50 Å", "Sn1 and Sn2": "4 Pt at 2.70 Å, 4 Sn at 3.24 Å and 4 Sr at 3.59 Å [distorted cuboctahedron]", "Sn3": "2 Rh at 2.66 Å, 3 Pt at 2.66 Å and 4 Sr at 3.50 Å [1 more Sr at 4.03 Å]"}, "lowest_mixture_of_other_formulas": [{"formula": "SrPt2Sn2", "space_group": "P2_1/m", "share_of_atoms": 0.5, "formation_energy_eV_per_atom": -0.862, "structure_is_from": "OQMD"}, {"formula": "SrRhPtSn2", "space_group": "P4/nmm", "share_of_atoms": 0.5, "formation_energy_eV_per_atom": -0.795, "structure_is_from": "OQMD"}], "energy_above_that_mixture_meV_per_atom": 14}, "structure": {"cell": {"a": 4.578, "c": 10.895}, "sites": [["Sr", "2g", 0, 0.5, 0.2458], ["Rh", "1a", 0, 0, 0], ["Pt", "1b", 0.5, 0.5, 0], ["Pt", "2g", 0, 0.5, 0.6316], ["Sn", "1c", 0.5, 0.5, 0.5], ["Sn", "1d", 0, 0, 0.5], ["Sn", "2g", 0, 0.5, 0.8758]], "relaxed_in": "r²SCAN", "before_relaxation": {"source": "a calculated one from the Alexandria database", "space_group": "P-4m2", "cell": {"a": 4.589, "c": 11.093}, "sites": [["Sr", "2g", 0, 0.5, 0.2462], ["Rh", "1a", 0, 0, 0], ["Pt", "1b", 0.5, 0.5, 0], ["Pt", "2g", 0, 0.5, 0.6335], ["Sn", "1c", 0.5, 0.5, 0.5], ["Sn", "1d", 0, 0, 0.5], ["Sn", "2g", 0, 0.5, 0.875]]}}, "notes_on_the_results": {"notes": ["No lower state came from starting with parallel or opposed spins."]}, "run_times": {"relaxation_and_ground_state": ["The learned potential PET-MAD, first guess at the structure, which DFT may not use (10 atoms): 13 s on 4 vCPUs (AMD EPYC).", "Our DFT code, r²SCAN single point, 6 runs (10 atoms): from 11 s (144 k-points, light settings) to 29 s (144 k-points, spin-polarised, light settings) on 4 vCPUs (AMD EPYC), summing to 2.2 min.", "Our DFT code, r²SCAN single point, 3 runs (20 atoms, 72 k-points, spin-polarised, light settings): 17 to 26 s each on 16 vCPUs (AMD EPYC), summing to 61 s.", "Our DFT code, r²SCAN relaxation (10 atoms, 192 k-points, 5 steps): 15 s on 16 vCPUs (AMD EPYC).", "Our DFT code, r²SCAN single point with band energies (10 atoms, 196 k-points, bands at 121 k-points): 17 s on 16 vCPUs (AMD EPYC).", "Our DFT code, r²SCAN single point with density of states (10 atoms, 147 k-points, 1,176-point k-mesh for the density of states): 15 s on 16 vCPUs (AMD EPYC).", "Our DFT code, r²SCAN+SOC single point with density of states (10 atoms, 147 k-points, 1,176-point k-mesh for the density of states): 52 s on 16 vCPUs (AMD EPYC).", "Together these used 52 vCPU-minutes."]}}